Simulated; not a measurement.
{"formula": "Li2MgBr4", "space_group": "Cmmm", "property": "large polarons", "method": {"name": "r²SCAN, by Fröhlich's model and Feynman's solution of it, from the band masses, the Born charges and the vibrations at Γ", "program": "dft", "known_error": "In our tests on six simple semiconductors and halides, the electrons' coupling lay within 20% of the value that follows from measurements in five (listed by Devreese, arXiv:cond-mat/0004497) and was half of it in CuCl (whose measured phonon we took from memory), and holes, edges of d or f bands and compounds of Pb, Bi or Po weren't tested."}, "notes": ["Spin–orbit coupling is left out. Where an edge is made of the levels of Br, other than s levels, it can change that carrier's mass severalfold, and the other values change with the mass.", "Masses are in electron masses, at the polar phonons' energy from each band edge, and α is the Fröhlich coupling. The model leaves out short-range forces, which can trap a carrier whatever its α.", "The remaining notes are on the crystal's structure and ground state.", "The gap of a halide in r²SCAN is typically 25 to 35% too narrow, by our tests."], "caution": "The crystal's structure or ground state is in some doubt; see the notes after the results.", "values": {"electron_frohlich_coupling": 2.37, "electron_polaron_binding_meV": 92, "electron_polaron_mass_m_e": 0.53, "hole_frohlich_coupling": 7.13, "hole_polaron_binding_meV": null, "hole_polaron_mass_m_e": null, "mean_longitudinal_polar_phonon_meV": 38}, "structure": {"cell": {"a": 7.791, "b": 11.025, "c": 3.864}, "sites": [["Li", "4e", 0.25, 0.25, 0], ["Mg", "2c", 0.5, 0, 0.5], ["Br", "4g", 0.2615, 0, 0], ["Br", "4j", 0, 0.2579, 0.5]], "relaxed_in": "r²SCAN", "starting_structure": "a calculated one from the Materials Project"}, "ground_state": {"method": "r²SCAN", "program": "dft", "energy_above_hull_meV_per_atom": 2, "magnetic_order": "none"}, "notes_on_the_results": {"notes": ["ε∞ is 3.15 and ε₀ is 9.86, and 1/ε∞ − 1/ε₀, as a mean over directions, is 0.216. The longitudinal polar modes that screen most lie at about 38 meV.", "Electrons, at Γ: the conductivity mass is 0.33, and α uses ⟨√m⟩² = 0.33. Summed over the polar modes, α is 2.37, and with a mean phonon of 38 meV the length √(ħ/2mω) is 17.5 Å. The polaron is bound by 91.9 meV, and its mass is 0.53.", "Holes, at Γ: the conductivity mass is 2.2, and α uses ⟨√m⟩² = 3.0, over 3 bands. Summed over the polar modes, α is 7.13, and with a mean phonon of 38 meV the length √(ħ/2mω) is 5.8 Å. The polaron is bound by 313 meV, and its mass is 37. The bands' mixing, which is left out, would make the polaron heavier. By direction and band, the masses run from about 0.37 to 21 or more, so one mass stands for them only roughly. The polaron's binding and mass count as no value, since so strongly coupled a carrier may well trap itself and hop, which a large polaron's model doesn't describe. The conductivity mass and the polaron's mass are unsure, since they depend on how the band is interpolated and averaged between the calculated directions.", "Each band within 0.12 eV of an edge is calculated out to 0.4 Å⁻¹ from it, and interpolated smoothly between the calculated directions. The conductivity mass is from the carriers' mean squared speed in those bands, by Boltzmann's weights. Their kT is set to two fifths of the phonons' energy, so that a parabolic band's current would be carried at that energy.", "For the coupling and the range of masses, a band is taken as a parabola in each direction, which understates α and the polaron's mass where it flattens further out. Where it doesn't reach the phonons' energy, the parabola is fitted where it comes nearest to that, and is rough. In the coupling, a split-off band counts by its Boltzmann factor at 300 K, or is left out if it's over 0.04 eV away and flat in some direction. A polaron's mass is the conductivity mass times the factor that Feynman's whole solution gives for the ellipsoid that best fits its band.", "The remaining notes are on the crystal's structure and ground state.", "Learned potentials relaxed some other structures of this formula and put them higher, and DFT didn't calculate them, so one may still be lower."]}, "run_times": {"this_property": ["r²SCAN DFPT Γ-point phonons, permittivity and Born charges with their ground state (7 atoms, 54 k-points, further k-points of its own for the field's response): 15 s on 16 vCPUs (AMD EPYC).", "r²SCAN single point with band energies (7 atoms, 54 k-points, bands at 56 k-points): 7 s on 4 vCPUs (AMD EPYC).", "Together these used 4.5 vCPU-minutes."]}}